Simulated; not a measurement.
{"formula": "Cu3SbSe3", "space_group": "Pnma", "property": "relaxed structure and ground state", "method": {"name": "PBE", "program": "VASP 6.6.1", "in_general": "The crystal is relaxed with density functional theory in VASP, a plane-wave PAW code, using PBE, a GGA functional, with spin. DFT starts from a learned potential's guess (PET-MAD or PET-OMat) where that lies near the starting structure, and from the starting structure too where the guess goes far. A few collinear magnetic orders are tried wherever a moment survives, and the relaxation keeps the starting symmetry unless such an order lowers it. All this is at 0 K, for perfectly ordered crystals, without zero-point energy, spin–orbit coupling, a Hubbard U or long-range dispersion forces. VASP gives the energies, forces and stresses, and our own optimiser moves the atoms and the cell, with the stress corrected for the finite cutoff."}, "structure": {"cell": {"a": 8.092, "b": 10.658, "c": 6.932}, "sites": [["Cu", "4c", 0.2079, 0.25, 0.051], ["Cu", "8d", 0.1079, 0.0506, 0.2303], ["Sb", "4c", 0.245, 0.25, 0.616], ["Se", "4c", 0.0074, 0.25, 0.3547], ["Se", "8d", 0.1528, 0.0599, 0.8458]], "relaxed_in": "PBE", "starting_structure": "a measured one from the Crystallography Open Database", "before_relaxation": {"space_group": "Pnma", "cell": {"a": 7.986, "b": 10.614, "c": 6.837}, "sites": [["Cu", "4c", 0.1912, 0.25, 0.0691], ["Cu", "8d", 0.0913, 0.0427, 0.2554], ["Sb", "4c", 0.2511, 0.25, 0.6115], ["Se", "4c", 0.006, 0.25, 0.3643], ["Se", "8d", 0.1611, 0.0658, 0.8447]]}}, "values": {"volume_Å3_per_atom": 21.35, "density_g_per_cm3": 6.1, "formation_energy_eV_per_atom": -0.13, "band_gap_eV": 0.52, "least_direct_gap_eV": 0.66, "magnetic_order": "none"}, "measured": ["Measured at an unlisted temperature: a = 7.986 Å, b = 10.614 Å and c = 6.837 Å (Pfitzner, Zeitschrift für anorganische und allgemeine Chemie 621, 685, 1995; COD 1536567). The relaxed volume is 3.2% larger. In the measured cell, the relaxed fractional coordinates put every atom within 0.24 Å of its measured place. One Sb atom's nearest Cu in the measured crystal lies at 3.16 Å, and in the relaxed one those two lie 3.03 Å apart. One Cu atom's 2 nearest Cu in the measured crystal lie at a mean of 2.66 Å, and in the relaxed one the same atoms lie at a mean of 2.59 Å. Either the calculation or the measurement may be at fault, since published coordinates are often much less sure than the cell."], "notes_on_the_results": {"notes": ["Relaxed Cu₃SbSe₃: space group Pnma, 28 atoms in the primitive cell, 21.35 Å³ per atom, 6.10 g/cm³", "Neighbours: Cu1 has 4 Se (1 at 2.51, 2 at 2.52 and 1 at 2.66 Å), 2 Cu at 2.59 Å and 1 Sb at 3.03 Å [CuSe₄ tetrahedron]. Cu2 has 4 Se at 2.40 to 2.69 Å and 1 Cu at 2.59 Å [CuSe₄, with angles of 85 to 125°]. Sb has 3 Se (1 at 2.64 and 2 at 2.68 Å) and 1 Cu at 3.03 Å [SbSe₃, with angles of 98 and 102°]. Se1 has 4 Cu (2 at 2.43, 1 at 2.51 and 1 at 2.66 Å) and 1 Sb at 2.64 Å. Se2 has 4 Cu at 2.40 to 2.69 Å and 1 Sb at 2.68 Å.", "DFT ends in this structure both from the starting structure and from a learned potential's guess.", "Formation energy: −0.130 eV per atom, from fcc Cu (space group Fm-3m), rhombohedral Sb (space group R-3m) and trigonal Se (space group P3_121).", "Magnetism: no moments survive from a start with parallel spins.", "Band gap (PBE): 0.52 eV, indirect, from Γ to a point near k = (0, 0.21, 0.26). At their nearest, the two edges' k-points lie 0.26 Å⁻¹ apart. The least direct gap is 0.66 eV, at a point near k = (0.17, 0, 0). Here k is in the reciprocal axes of the conventional cell."]}, "run_times": {"this_calculation": ["The learned potential PET-MAD, first guess at the structure, which DFT may not use (28 atoms): 16 s on 4 vCPUs (AMD EPYC).", "VASP, PBE single point, 5 runs (28 atoms): from 2.5 min (36 k-points) to 10 min (12 k-points, spin-polarised, light settings) on 32 vCPUs, summing to 26 min.", "The learned potential PET-OMat, finite-difference Hessian to precondition DFT's relaxation, 2 runs (28 atoms): 12 to 13 s each on 4 vCPUs (Intel Xeon).", "VASP, PBE relaxation, 2 runs (28 atoms): 6.6 min (12 k-points, 6 steps) and 9.4 min (24 k-points, 5 steps) on 32 vCPUs.", "VASP, PBE single point with band energies (28 atoms, 36 k-points, bands at 155 k-points): 20 min on 32 vCPUs (AMD EPYC).", "Together these used 33 vCPU-hours."]}}